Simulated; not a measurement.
{"formula": "Sc3RuGa2", "space_group": "P4/mmm", "property": "orbital make-up of the electronic states", "method": {"name": "r²SCAN, with Löwdin's projections of the states", "program": "our DFT code", "known_error": "In our tests on 61 crystals, our DFT code and VASP agreed within 0.05 eV on a centre and 1 point on a share nine times in ten, but another choice of orbitals often changes a share by 10 to 60% of itself, and typically moves a centre by 0.1 eV, or by 0.3 for an early metal's d and 0.7 for a metal's p."}, "notes": ["Our DFT code projects the states on free atoms' orbitals, made orthogonal by Löwdin's method, and our own script averages over energy, so counts and shares are approximate.", "A shell's centre is the mean energy of the middle 80% of its filled states, over all its element's atoms, and its marks are the means around their 10% and 90% points. Its count includes its share of the bonds, so a formally empty shell has one too.", "Energies are from the Fermi level, and states are counted down to −12 eV, or −17 for Sc 3d, Ga 4s and Ga 4p. A shell may have gaps between its marks, so its centre is a mean and needn't be a level. Weight in a distant band can pull a mark far out, and the centre too.", "Densities of states are of both spins, and are converged to about 5%, except beside narrow peaks and in dips. Those at the Fermi level are averaged over about 0.1 eV, so beside a steep edge they take in its tail.", "The rest of the states lies in shells that aren't named, such as most elements' outer s, or in no orbital, as between the atoms. Most metals' empty p shells aren't projected on, so their neighbours' counts and shares take in part of that weight.", "The d shell of Sc is wide enough to take in part of the neighbours' states, so its weight in the filled states and at the Fermi level can be too high."], "values": {"filled_shells": {"Sc 3d": {"electrons_per_atom": 1.9, "centre_eV": -1.94, "lower_mark_eV": -4.9, "upper_mark_eV": -0.4}, "Ru 4d": {"electrons_per_atom": 7.4, "centre_eV": -2.18, "lower_mark_eV": -3.3, "upper_mark_eV": -1.2}, "Ga 4s": {"electrons_per_atom": 1.2, "centre_eV": -6.63, "lower_mark_eV": -8.3, "upper_mark_eV": -3.5}, "Ga 4p": {"electrons_per_atom": 2.4, "centre_eV": -2.45, "lower_mark_eV": -5.8, "upper_mark_eV": -0.7}}, "states_at_the_fermi_level_per_eV_per_atom": 0.4, "mean_states_per_eV_per_atom_in_ranges_from_the_fermi_level": {"−1.5 to 0 eV": 0.62, "−0.3 to 0 eV": 0.41, "0 to 0.3 eV": 0.3, "0 to 1.5 eV": 0.69}, "shares_at_the_fermi_level_percent": {"Sc 3d": 69, "Ga 4p": 16, "Ru 4d": 6, "Ga 4s": 2, "the rest": 7}, "states_at_the_fermi_level_per_eV_per_atom_of_its_element": {"Sc 3d": 0.55, "Ru 4d": 0.15, "Ga 4s": 0.026, "Ga 4p": 0.2}}, "structure": {"cell": {"a": 3.304, "c": 9.819}, "sites": [["Sc", "1a", 0, 0, 0], ["Sc", "2g", 0, 0, 0.3474], ["Ru", "1d", 0.5, 0.5, 0.5], ["Ga", "2h", 0.5, 0.5, 0.1765]], "relaxed_in": "r²SCAN", "starting_structure": "a calculated one from the Open Quantum Materials Database"}, "ground_state": {"method": "r²SCAN", "program": "our DFT code", "energy_above_hull_meV_per_atom": 0, "magnetic_order": "none"}, "notes_on_the_results": {"notes": ["Within 1.5 eV of the Fermi level the density of states, per eV and atom and averaged over about 0.1 eV, is highest (1.45) at the upper end of that range. Within 1.5 eV of the Fermi level it is lowest (0.28) at +0.20 eV."]}, "run_times": {"this_property": ["Our DFT code, r²SCAN single point with density of states (6 atoms, 484 k-points, 2,800-point k-mesh for the density of states): 23 s on 4 vCPUs (AMD EPYC)."]}}